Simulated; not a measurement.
{"formula": "Ba2SnAs2", "space_group": "P4/mbm", "property": "electric field gradients and quadrupole couplings", "method": {"name": "r²SCAN+rVV10", "program": "dft", "known_error": "In our tests on 74 crystals, 83 quadrupole couplings of various elements lay typically 10% from the measured ones, and within 25% four times in five, though small ones can be far off."}, "notes": ["The gradients are for atoms at rest. Vzz is the tensor's principal value of largest size. A coupling is the size of eQVzz/h, for the isotope's tabulated quadrupole moment Q (Stone, IAEA, INDC(NDS)-0833, 2021).", "Spin–orbit coupling is left out, which can move the gradients at and beside Sn. In our tests it moved some heavy elements' by next to nothing, and Bi's in Bi₂Se₃ by over half."], "caution": "Some of these results are doubtful; see the notes after them.", "values": {"sites": {"Ba": {"Vzz_1e21_V_per_m2": -4.08, "asymmetry": 0.75, "isotope": "137Ba", "quadrupole_coupling_size_MHz": 23.3, "highest_NQR_line_MHz": 12.7}, "Sn": {"Vzz_1e21_V_per_m2": -37.8, "asymmetry": 0.0}, "As": {"Vzz_1e21_V_per_m2": -23.5, "asymmetry": 0.8, "Vzz_axis": "along c", "isotope": "75As", "quadrupole_coupling_size_MHz": 176, "highest_NQR_line_MHz": 97.2}}}, "structure": {"cell": {"a": 7.931, "c": 4.863}, "sites": [["Ba", "4g", 0.1822, 0.6822, 0], ["Sn", "2b", 0, 0, 0.5], ["As", "4h", 0.3876, 0.8876, 0.5]], "relaxed_in": "r²SCAN+rVV10", "starting_structure": "a calculated one from the Alexandria database"}, "ground_state": {"method": "r²SCAN+rVV10", "program": "dft", "energy_above_hull_meV_per_atom": 112, "magnetic_order": "none"}, "notes_on_the_results": {"notes": ["By Löwdin's projections, As's p orbital along the axis of Vzz holds 1.42 electrons, and the two across it 1.09 each on average. These counts move charge from anions to cations, so they compare only between sites with like neighbours, and to about 0.03 electron. In our tests such counts followed large changes of a gradient, but not always those of about 10%.", "At Ba and Sn, a coarser mesh of k-points may change the gradient by up to a quarter, or by 0.04 × 10²¹ V/m² where it is small.", "Where the asymmetry is near 1, Vzz's sign and axis say little.", "The remaining notes are on the crystal's structure and ground state.", "Another structure of this formula, one built by analogy with a form of Ba₂GeAs₂, in space group P2_1/c, lies 100 meV per atom below the crystal."]}, "run_times": {"this_property": ["r²SCAN+rVV10 single point with electric field gradients, 2 runs (10 atoms): 26 s (576 k-points) and 33 s (1,296 k-points) on 16 vCPUs (Intel Xeon).", "r²SCAN+rVV10 single point (10 atoms, 300 k-points): 40 s on 4 vCPUs (Intel Xeon).", "Together these used 18 vCPU-minutes."]}}